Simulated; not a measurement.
{"formula": "LaAg2BiO2Se2", "space_group": "P4mm", "property": "Seebeck coefficient against doping and temperature", "of": {"carriers": "holes"}, "method": {"name": "Boltzmann equation at a constant relaxation time, on HSE06's bands with spin–orbit coupling, as our own script fitted them to its levels and r²SCAN's", "program": "The DFT code and BoltzTraP2 26.3.1", "known_error": "In our tests on 16 doped crystals with gaps under 1 eV in r²SCAN, it missed 66 measured coefficients by 20 μV/K in the median, and nine in ten by under 70. Our checks add no k-points between the lines that a note describes, so a value can occasionally be off by several times what they show, above all where many bands cross near an edge, as in a supercell."}, "notes": ["Each mass is that of one parabolic band with as many holes and the same conductivity or Seebeck coefficient. Those are of the holes alone, and count the undoped crystal's own among them.", "The values without an axis are for grains of all orientations side by side.", "While one sign of carrier conducts, the coefficient depends on how the relaxation time changes with energy, and not on its length. The second set of values has scattering in proportion to the density of states, which in doped crystals missed measurements by more, nearly always falling short, and sometimes had the wrong sign.", "The highest power factor is sought among the dopings of 10¹⁷ to 10²¹ per cm³ that give the coefficient the carriers' own sign, and leave the Fermi level within 0.5 eV of the gap.", "Doping only moves the Fermi level in the static crystal's bands, which is crude at 10²¹ per cm³. Phonon drag and polarons are left out, and whether the crystal can be so doped or so heated isn't calculated.", "The remaining notes are on the crystal's structure and ground state.", "The ground state's two gaps alone don't show whether spin–orbit coupling has inverted the bands.", "r²SCAN puts Cu's and Ag's filled d levels too high, so such a compound's gap is typically 0.6 to 1.1 eV too narrow, and can close.", "With spin–orbit coupling a gap in r²SCAN is usually too narrow, unless the bands are inverted, so it needn't be nearer the real one than the gap without."], "caution": "Some of these results are doubtful; see the notes after them.", "values": {"net_doping_per_cm3": [1e+18, 1e+19, 1e+20, 1e+21], "seebeck_coefficient_microvolt_per_K": {"300 K": [646, 448, 253, 89], "600 K": [728, 530, 333, 146], "900 K": [238, 560, 372, 178]}, "seebeck_coefficient_with_scattering_by_density_of_states_microvolt_per_K": {"300 K": [592, 394, 202, 39], "600 K": [647, 489, 293, 122], "900 K": [-544, 218, 349, 173]}, "seebeck_coefficient_by_axis_microvolt_per_K": {"a": {"300 K": [646, 448, 253, 87], "600 K": [726, 529, 332, 144], "900 K": [262, 559, 370, 176]}, "c": {"300 K": [650, 452, 264, 133], "600 K": [765, 570, 374, 188], "900 K": [-75, 576, 404, 206]}}, "conductivity_over_relaxation_time_1e18_per_ohm_m_s": {"300 K": [0.033, 0.32, 3.2, 24], "600 K": [0.023, 0.23, 2.3, 19], "900 K": [0.034, 0.19, 1.9, 17]}, "conductivity_over_relaxation_time_by_axis_1e18_per_ohm_m_s": {"a": {"300 K": [0.047, 0.47, 4.6, 35], "600 K": [0.034, 0.34, 3.3, 28], "900 K": [0.047, 0.27, 2.7, 24]}, "c": {"300 K": [0.0029, 0.029, 0.28, 2.4], "600 K": [0.0026, 0.026, 0.26, 2.5], "900 K": [0.0071, 0.025, 0.25, 2.4]}}, "undoped_seebeck_coefficient_microvolt_per_K": {"600 K": -480, "900 K": -342}, "undoped_seebeck_coefficient_with_scattering_by_density_of_states_microvolt_per_K": {"600 K": -750, "900 K": -490}, "undoped_seebeck_coefficient_by_axis_microvolt_per_K": {"a": {"600 K": -455, "900 K": -329}, "c": {"600 K": -688, "900 K": -448}}, "undoped_conductivity_over_relaxation_time_1e18_per_ohm_m_s": {"600 K": 0.0013, "900 K": 0.045}, "undoped_conductivity_over_relaxation_time_by_axis_1e18_per_ohm_m_s": {"a": {"600 K": 0.0018, "900 K": 0.061}, "c": {"600 K": 0.00042, "900 K": 0.014}}, "undoped_carriers_of_each_sign_per_cm3": {"600 K": 9500000000000000.0, "900 K": 3.6e+17}, "fermi_level_below_the_valence_band_top_eV": {"300 K": [-0.13, -0.07, 0.0, 0.09], "600 K": [-0.32, -0.2, -0.08, 0.06], "900 K": [-0.53, -0.36, -0.18, 0.02]}, "conductivity_mass_in_electron_masses": {"300 K": [0.87, 0.87, 0.89, 1.2], "600 K": [1.2, 1.2, 1.2, 1.5], "900 K": [1.5, 1.5, 1.5, 1.7]}, "seebeck_mass_in_electron_masses": {"300 K": [3.3, 3.3, 3.2, 3.1], "600 K": [3.1, 3.1, 3.1, 2.9], "900 K": [2.8, 2.8, 2.8, 2.6]}, "highest_power_factor_over_relaxation_time_1e10_W_per_m_K2_s": {"300 K": 25, "600 K": 43, "900 K": 53}, "doping_at_that_power_factor_per_cm3": {"300 K": 3e+20, "600 K": 7e+20, "900 K": 9e+20}, "seebeck_coefficient_at_that_power_factor_microvolt_per_K": {"300 K": 165, "600 K": 178, "900 K": 184}, "gap_of_these_bands_eV": 0.92}, "structure": {"cell": {"a": 4.066, "c": 9.49}, "sites": [["Ag", "2c", 0.5, 0, 0], ["La", "1a", 0, 0, 0.3693], ["Bi", "1b", 0.5, 0.5, 0.6255], ["O", "2c", 0.5, 0, 0.5044], ["Se", "1a", 0, 0, 0.8064], ["Se", "1b", 0.5, 0.5, 0.204]], "relaxed_in": "r²SCAN", "starting_structure": "a calculated one from the Open Quantum Materials Database"}, "ground_state": {"method": "r²SCAN", "program": "dft", "energy_above_hull_meV_per_atom": 11, "magnetic_order": "none"}, "notes_on_the_results": {"notes": ["The bands are r²SCAN's, corrected by a fit to HSE06's own levels at 40 k-points. Near the edges the fit misses a point that is left out of it by about 3 meV, on average.", "The bands have a gap of 0.92 eV, against a gap of 0.54 eV in r²SCAN with spin–orbit coupling. HSE06 was made self-consistent on a thin k-mesh, which can widen a narrow gap by about 0.05 eV. HSE06 places f bands only roughly, so these results would be unreliable if the narrow f bands of La lay near a band edge, which this calculation doesn't tell.", "Within 0.3 eV of their top, the valence bands have maxima at Γ (one valley), at R (2 valleys, 0.01 eV lower) and at Γ (one valley, 0.24 eV lower). Valleys with a barrier of under 15 meV between them count as one. Where two bands cross, the interpolation can make the crossing look like a valley.", "The sums count the calculated bands' states within 1.2 eV of the band edges, with BoltzTraP2's limit on the Fermi function's argument (fd._FD_XMAX) set to 60. For the second set, our script finds the mean squared velocity at each energy in bins of 0.005 meV, on up to eight randomly shifted k-meshes.", "BoltzTraP2 interpolated the bands from 819 k-points that symmetry leaves distinct, and misses further points near the edges by about 1 meV. The crystal's lattice planes lie up to 9.5 Å apart, so each k-point near a band edge was put on a line of 16 across the zone, at right angles to those planes. As a check, the sums were repeated with lines of half as many, and with a Fourier series that is smoother from one line to the next, each time with other random shifts. That changes the given tables of Seebeck coefficients and conductivities by 1% or less, with a coefficient's size taken as at least 86 μV/K and at most 500.", "The undoped crystal's own electrons and holes change the coefficient by 10 μV/K or more up to 10¹⁹ per cm³ at 900 K, and the second set's often at heavier doping and lower temperature too. Those values hang on the gap, and on giving electrons and holes the same relaxation time.", "The undoped values hang on the gap, and the coefficient above all on the assumption that electrons and holes have the same relaxation time. At 600 K they hold only for a perfect crystal, since a real one's defects can outnumber so few carriers. At 300 K so few carriers cross the gap that they aren't given."]}, "run_times": {"this_property": ["r²SCAN+SOC single point with band energies, 5 runs (8 atoms, 147 k-points): from 9 s (bands at 40 k-points) to 30 s (bands at 132 k-points) on 16 vCPUs (AMD EPYC), summing to 83 s.", "r²SCAN+SOC single point with band energies (8 atoms, 147 k-points, bands at 7 k-points): 37 s on 4 vCPUs (Intel Xeon).", "Gaussian-process model of a hybrid's correction to the bands, 3 runs: 1 s each on 4 vCPUs (AMD EPYC), summing to 3 s.", "HSE06+SOC single point with band energies, 2 runs (8 atoms, 32 k-points, light settings): 68 s (bands at 12 k-points) and 2.1 min (bands at 18 k-points) on 16 vCPUs.", "r²SCAN+SOC single point with band energies, 4 runs (8 atoms, 147 k-points): from 80 s to 82 s (both of those: bands at 140 k-points) on 16 vCPUs (Intel Xeon), summing to 5.4 min.", "BoltzTraP2, band interpolation and Boltzmann transport, 3 runs (8 atoms, 10 bands): from 29 s to 38 s (both of those: 819 irreducible k-points) on 4 vCPUs (AMD EPYC), summing to 1.7 min.", "BoltzTraP2, band interpolation and search for valleys (8 atoms, 10 bands, 266 irreducible k-points): 11 s on 4 vCPUs (AMD EPYC).", "Together these used 2.8 vCPU-hours."]}}